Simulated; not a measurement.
{"formula": "MnPt3Al2", "space_group": "Imma", "property": "relaxed structure and formation energy", "method": {"name": "r²SCAN", "program": "our DFT code", "known_error": "On magnetic metals in our tests, it missed measured formation enthalpies by 0.08 eV per atom and volumes by 2% on average. Its competing phases and elements may have used any of our builds. Put on one zero, their energies agreed within 0.13 meV per atom in nine of ten, but about one magnetic run in fifty ended in another state."}, "notes": ["A learned potential took the relaxation's first steps, and DFT finished it. No distortion of lower symmetry was looked for, except any that an order of spins or orbitals brings, so the crystal may be unstable against one.", "The values with spin–orbit coupling rest on a further run, with no atom moved and the spins started along c. All the others leave it out. In our tests on six compounds, our DFT code and VASP differed by 0.01 eV per atom on average in the coupling's effect on the formation energy.", "The hull is built from a list of measured and predicted phases of these elements, in the same method. Most of those were relaxed by a learned potential and then loosely by DFT, which in a few left the potential's cell as it was.", "In our tests the cohesive energies of 22 transition metals missed by 0.4 eV per atom on average, and a compound carries its elements' errors in proportion.", "The states at the Fermi level are averaged over about 0.1 eV.", "A label such as Pt1 counts that element's sites, in the structure's order.", "The formation energy is relative to antiferromagnetic δ-Mn (lower in r²SCAN than its usual form), fcc Pt and fcc Al.", "Our list of phases has no other structure of this formula, so none was compared.", "r²SCAN can give a metal moments that are too large, or that the real one lacks, and can choose the wrong order."], "values": {"formation_energy_eV_per_atom": -0.955, "energy_above_hull_meV_per_atom": 38, "cohesive_energy_eV_per_atom": 5.53, "band_gap_eV": 0.0, "states_at_fermi_level_per_eV_per_atom": 0.3, "unenhanced_sommerfeld_coefficient_mJ_per_K2_per_mol_of_atoms": 0.71, "density_g_per_cm3": 13.3, "volume_Å3_per_atom": 14.45, "magnetic_order": "antiferromagnetic", "kind_of_order_is_decided_in_this_method": true, "net_moment_μB_per_formula_unit": 0.0, "formation_energy_with_spin_orbit_eV_per_atom": -0.929, "band_gap_with_spin_orbit_eV": 0.0, "states_at_fermi_level_with_spin_orbit_per_eV_per_atom": 0.3, "dimensions_of_bonding": 3, "is_polar": false, "nearest_neighbours_Å": {"Pt–Al": 2.59, "Mn–Mn": 2.73}, "neighbours": {"Mn": "2 Mn at 2.73 Å, 8 Pt (4 at 2.75 and 4 at 2.81 Å) and 2 Al at 2.81 Å [cuboctahedron]", "Pt1": "6 Al (2 at 2.64 and 4 at 2.70 Å), 2 Mn at 2.75 Å and 4 Pt at 2.84 Å [cuboctahedron]", "Pt2": "5 Al at 2.59 to 2.67 Å, 3 Mn (1 at 2.75 and 2 at 2.81 Å) and 4 Pt (2 at 2.84 and 2 at 2.90 Å)", "Al1": "8 Pt (2 at 2.66, 2 at 2.67 and 4 at 2.70 Å), 2 Mn at 2.81 Å and 2 Al at 2.93 Å [cuboctahedron]", "Al2": "8 Pt (4 at 2.59, 2 at 2.63 and 2 at 2.64 Å) and 4 Al at 2.93 Å [distorted cuboctahedron]"}, "lowest_mixture_of_other_formulas": [{"formula": "PtAl", "space_group": "P2_13", "share_of_atoms": 0.667, "formation_energy_eV_per_atom": -1.11, "structure_is_from": "the Materials Project"}, {"formula": "MnPt", "space_group": "P4/mmm", "share_of_atoms": 0.333, "formation_energy_eV_per_atom": -0.76, "structure_is_from": "the Materials Project"}], "energy_above_that_mixture_meV_per_atom": 38}, "structure": {"cell": {"a": 4.062, "b": 7.079, "c": 12.057}, "sites": [["Mn", "4e", 0, 0.25, 0.1743], ["Pt", "4a", 0, 0, 0], ["Pt", "8h", 0, 0.0238, 0.6643], ["Al", "4e", 0, 0.25, 0.4873], ["Al", "4e", 0, 0.25, 0.8378]], "relaxed_in": "r²SCAN", "before_relaxation": {"source": "a calculated one from the Alexandria database", "space_group": "Imma", "cell": {"a": 4.074, "b": 7.107, "c": 12.189}, "sites": [["Mn", "4e", 0, 0.25, 0.1721], ["Pt", "4a", 0, 0, 0], ["Pt", "8h", 0, 0.0228, 0.6655], ["Al", "4e", 0, 0.25, 0.4862], ["Al", "4e", 0, 0.25, 0.8386]]}}, "run_times": {"relaxation_and_ground_state": ["The learned potential PET-OMat, first guess at the structure, which DFT may not use (12 atoms): 10 s on 4 vCPUs (AMD EPYC).", "Our DFT code, r²SCAN single point, 3 runs (12 atoms, spin-polarised): from 12 s (48 k-points) to 26 s (240 k-points, light settings) on 4 vCPUs (AMD EPYC), summing to 55 s.", "Our DFT code, r²SCAN single point, 11 runs (spin-polarised): from 8 s (12 atoms, 288 k-points, light settings) to 48 s (24 atoms, 180 k-points, light settings) on 16 vCPUs, summing to 3.8 min.", "Our DFT code, r²SCAN relaxation, 3 runs (12 atoms, spin-polarised): from 19 s (480 k-points, 5 steps) to 23 s (243 k-points, 5 steps) on 16 vCPUs (AMD EPYC), summing to 65 s.", "Our DFT code, r²SCAN single point with band energies (12 atoms, 480 k-points, bands at 192 k-points, spin-polarised): 42 s on 16 vCPUs (AMD EPYC).", "Our DFT code, r²SCAN single point with density of states (12 atoms, 135 k-points, 1,080-point k-mesh for the density of states, spin-polarised): 23 s on 16 vCPUs (AMD EPYC).", "Our DFT code, r²SCAN+SOC single point with density of states (12 atoms, 135 k-points, 1,080-point k-mesh for the density of states): 61 s on 16 vCPUs (AMD EPYC).", "Together these used 1.9 vCPU-hours."]}}